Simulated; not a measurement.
{"formula": "Cr2Pd4Au3", "space_group": "C2/m", "property": "magnetic moments under pressure", "method": {"name": "r²SCAN, from cells of slightly less and more volume with the shape and atoms relaxed, at 0 K", "program": "dft", "known_error": "In our tests of r²SCAN on three strongly magnetic metals, the net moment's fall with pressure was within 12% of the measured one in two of them, but three times too small in YFe₂, and in 29 crystals whose d ln m/d ln V was 1 or more, another meta-GGA found no magnetic order in half, and typically differed by a factor of two in the rest."}, "notes": ["The values leave out spin–orbit coupling.", "The remaining notes are on the crystal's structure and ground state.", "r²SCAN puts the magnetic metals Cr, Fe and Co too low in energy beside many of their compounds, so one that has been made can seem unstable, most of all where that element is among its competing phases.", "A non-collinear magnetic order, of which none was calculated, may be lower.", "r²SCAN can give a metal moments that are too large, or that the real one lacks, and can choose the wrong order."], "values": {"log_moment_slope_with_log_volume": 0.47, "hydrostatic_bulk_modulus_GPa": 156}, "structure": {"cell": {"a": 8.855, "b": 3.981, "c": 8.43, "beta": 107.72}, "sites": [["Cr", "4i", 0.3327, 0, 0.7813], ["Pd", "4i", -0.0005, 0, 0.6708], ["Pd", "4i", 0.3325, 0, 0.1101], ["Au", "2a", 0, 0, 0], ["Au", "4i", 0.3331, 0, 0.4423]], "relaxed_in": "r²SCAN", "starting_structure": "a calculated one from the Alexandria database"}, "ground_state": {"method": "r²SCAN", "program": "dft", "energy_above_hull_meV_per_atom": 2, "magnetic_order": "antiferromagnetic"}, "notes_on_the_results": {"notes": ["With 2% less and more volume (steps of 0.02 in ln V), and the shape and atoms relaxed, in the same magnetic order, the pressure changes by +3.29 and −2.95 GPa, which is a bulk modulus of 156 GPa. Each 1% of volume changes a by 0.32%, b by 0.34% and c by 0.33%, and the angles too.", "The integral of the spin density's size, which is 0.93 μB per atom, changes by −0.96% when squeezed and by +0.93% when stretched, so d ln m/d ln V is 0.47."]}, "run_times": {"this_property": ["r²SCAN relaxation in a fixed cell, 9 runs (36 atoms, 160 k-points, spin-polarised): from 2.3 min (1 step) to 9.3 min (3 steps) on 16 vCPUs, summing to 45 min."]}}